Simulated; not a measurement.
{"formula": "Ba3YIr2O9", "space_group": "P-3m1", "property": "Mössbauer parameters", "of": {"nucleus": "193Ir"}, "method": {"name": "r²SCAN", "program": "dft", "known_error": "These runs use the DFT code's usual PAW data, as the ground state did."}, "notes": ["The hyperfine field rests on the calculated magnetic order, leaves out its orbital and dipolar parts, which can be as large, and isn't given as a value. It has hardly been tested at this nucleus, and may be several times off.", "Spin–orbit coupling is left out, which can move the gradients at and beside Ir. In our tests it moved some heavy elements' by next to nothing, and Bi's in Bi₂Se₃ by over half.", "The gradients are those of the magnetic state, whose order, uneven filling of the orbitals or slight distortion can give a site a gradient or an asymmetry that the structure's symmetry forbids.", "The gradient at Ir depends on how its open d shell is filled, which spin–orbit coupling, left out here, can change. In our tests on four salts of Fe with nearly degenerate d orbitals, the splittings were mostly 1.6 to 3 times too large.", "The remaining notes are on the crystal's structure and ground state.", "Without a U, r²SCAN can turn an insulating oxide or halide with moments into a metal.", "The magnetic orders were compared without spin–orbit coupling, which is strong on Ir, and can change which is lowest.", "r²SCAN can give a metal moments that are too large, or that the real one lacks, and can choose the wrong order."], "caution": "The crystal's structure or ground state is in some doubt; see the notes after the results.", "structure": {"cell": {"a": 5.827, "c": 7.153}, "sites": [["Ba", "1a", 0, 0, 0], ["Ba", "2d", "1/3", "2/3", 0.3274], ["Y", "1b", 0, 0, 0.5], ["Ir", "2d", "1/3", "2/3", 0.8421], ["O", "3e", 0.5, 0, 0], ["O", "6i", 0.1767, 0.8233, 0.6811]], "relaxed_in": "r²SCAN", "starting_structure": "a calculated one from the Alexandria database"}, "values": {"sites": {"Ir": {"isomer_shift_mm_per_s": -0.76, "quadrupole_splitting_mm_per_s": -0.12, "Vzz_1e21_V_per_m2": -0.78, "asymmetry": 0, "Vzz_axis": "along c", "contact_hyperfine_field_T": null}}}, "ground_state": {"method": "r²SCAN", "program": "dft", "energy_above_hull_meV_per_atom": 18, "magnetic_order": "ferromagnetic"}, "notes_on_the_results": {"notes": ["The parameters are for atoms at rest. Velocities are for the γ ray of 73 keV. The splitting has the sign of eQVzz, for the ground level's tabulated quadrupole moment Q of +751 mb (Stone, IAEA, INDC(NDS)-0833, 2021).", "At Ir, a coarser mesh of k-points changes the quadrupole splitting by 0.02 mm/s.", "At Ir the calculation gives a contact hyperfine field of −47.0 T, counted as positive along the crystal's net spin moment.", "By Löwdin's projections in the DFT code, Ir's d orbitals hold 6.90 electrons, and dxy + dx²−y² − (dxz + dyz)/2 − dz² is −0.01, with z along the axis of Vzz. These counts move charge from anions to cations, so they compare only between sites with like neighbours, and to about 0.03 electron. A positive imbalance makes Vzz more positive, but uneven p orbitals, which aren't counted, often outweigh it.", "The isomer shift is against Ir metal, from the density at the nucleus by a straight line that is fitted to the measured shifts of 7 sites. So few sites make the known error itself unsure, and five of them are complex ions, which we calculated in salts of our own choice.", "The remaining notes are on the crystal's structure and ground state.", "The crystal lies 18 meV per atom above another structure of this formula, one from the Materials Project in space group P6_3/mmc.", "The Ir ions lie on a symmetry axis and, by a rough count from the net moment, may have their d level partly filled, and no run started from a Jahn–Teller distortion that alternates from ion to ion. So r²SCAN could have missed a gap that needs such a distortion, or an order of the orbitals or charges."]}, "run_times": {"this_property": ["r²SCAN single point with electric field gradients (15 atoms, 972 k-points, spin-polarised): 97 s on 4 vCPUs (Intel Xeon).", "r²SCAN single point with electric field gradients on a coarser k-mesh as a check (15 atoms, 525 k-points, spin-polarised): 92 s on 4 vCPUs (Intel Xeon).", "r²SCAN single point (15 atoms, 576 k-points, spin-polarised): 20 s on 16 vCPUs (AMD EPYC).", "Together these used 18 vCPU-minutes."]}}